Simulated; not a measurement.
{"formula": "Fe5Ga3Ge2", "space_group": "Cmcm", "property": "magnetic moments under pressure", "method": {"name": "r²SCAN, from cells of slightly less and more volume with the shape and atoms relaxed, at 0 K", "program": "dft", "known_error": "In our tests of r²SCAN on three strongly magnetic metals, the net moment's fall with pressure was within 12% of the measured one in two of them, but three times too small in YFe₂, and in 29 crystals whose d ln m/d ln V was 1 or more, another meta-GGA found no magnetic order in half, and typically differed by a factor of two in the rest."}, "notes": ["The remaining notes are on the crystal's structure and ground state.", "r²SCAN puts the magnetic metals Cr, Fe and Co too low in energy beside many of their compounds, so one that has been made can seem unstable, most of all where that element is among its competing phases.", "r²SCAN can give a metal moments that are too large, or that the real one lacks, and can choose the wrong order."], "values": {"log_moment_slope_with_log_volume": 0.86, "hydrostatic_bulk_modulus_GPa": 122}, "structure": {"cell": {"a": 4.022, "b": 11.946, "c": 11.464}, "sites": [["Fe", "4c", 0, 0.3414, 0.25], ["Fe", "8f", 0, 0.1535, 0.1391], ["Fe", "8f", 0, 0.4701, 0.637], ["Ga", "4a", 0, 0, 0], ["Ga", "8f", 0, 0.3289, 0.0228], ["Ge", "4c", 0, 0.718, 0.25], ["Ge", "4c", 0, 0.9615, 0.25]], "relaxed_in": "r²SCAN", "starting_structure": "a calculated one from the Open Quantum Materials Database"}, "ground_state": {"method": "r²SCAN", "program": "dft", "energy_above_hull_meV_per_atom": 45, "magnetic_order": "antiferromagnetic"}, "notes_on_the_results": {"notes": ["With 2% less and more volume (steps of 0.02 in ln V), and the shape and atoms relaxed, in the same magnetic order, the pressure changes by +2.56 and −2.32 GPa, which is a bulk modulus of 122 GPa. Each 1% of volume changes a by 0.30%, b by 0.28% and c by 0.42%.", "The integral of the spin density's size, which is 1.37 μB per atom, changes by −1.75% when squeezed and by +1.69% when stretched, so d ln m/d ln V is 0.86.", "The remaining notes are on the crystal's structure and ground state.", "Against the structure on which the magnetic orders were first compared, the lowest one's relaxation shifts atoms by up to 0.11 Å."]}, "run_times": {"this_property": ["r²SCAN relaxation in a fixed cell, 6 runs (20 atoms, 324 k-points, spin-polarised): from 65 s (3 steps) to 3.3 min (4 steps) on 16 vCPUs, summing to 11 min."]}}